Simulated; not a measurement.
{"formula": "KAu(IO3)4", "space_group": "C2", "property": "surface energy and band edges", "of": {"face": "(1 1 0)", "terminations": ["K, with 3 O at 0.25 Å beneath it as cut", "O, with IO at 0.77 Å beneath it as cut"]}, "method": {"name": "r²SCAN on a slab", "program": "dft"}, "notes": ["The cut breaks 5.2 K–O (2.76 to 2.87 Å) bonds per nm², for the two new faces together.", "The slab's two sides differ, so its energy and stress are their means, and any pair of numbers is in the order of the terminations.", "The slab is bare and stoichiometric. A learned potential (PET-OMat) chose its cut.", "The values leave out spin–orbit coupling.", "The remaining notes are on the crystal's structure and ground state.", "In our tests on compounds of Rh, Ir, Pd, Pt or Au with oxygen or a halogen, the gap in r²SCAN was typically 30 to 50% narrower than HSE06's, which may itself be too wide."], "caution": "Some of these results are doubtful; see the notes after them.", "structure": {"cell": {"a": 13.477, "b": 5.485, "c": 8.373, "beta": 108.96}, "sites": [["K", "2a", 0, -0.008, 0], ["Au", "2b", 0, 0.8187, 0.5], ["I", "4c", 0.1533, 0.506, 0.3423], ["I", "4c", 0.1786, 0.5553, 0.8341], ["O", "4c", 0.0263, 0.4297, 0.1983], ["O", "4c", 0.1029, 0.8366, 0.7308], ["O", "4c", 0.1177, 0.82, 0.4043], ["O", "4c", 0.15, 0.3466, 0.5291], ["O", "4c", 0.1984, 0.1473, 0.1888], ["O", "4c", 0.1962, 0.6819, 0.0409]], "relaxed_in": "r²SCAN", "starting_structure": "a calculated one from the Materials Project", "slab": {"atoms": 72, "thickness_A": 20.2, "surface_cell": {"a": 7.28, "b": 8.37, "gamma": 107.5}}}, "values": {"mean_surface_energy_J_per_m2": null, "ionisation_energy_eV": null, "electron_affinity_eV": null}, "ground_state": {"method": "r²SCAN", "program": "dft", "energy_above_hull_meV_per_atom": 0, "magnetic_order": "none"}, "notes_on_the_results": {"notes": ["As cut, the slab has an electric field inside, from a polar cut or from charge that passes between its sides, and it wasn't relaxed. Another termination of this face needn't have one. Such a field tilts a slab's levels, and makes its energy depend on its thickness. So its figures are unreliable, and none is given as a value."], "on_the_method": {"known_error": "None applies, since it gives no value."}}, "run_times": {"this_property": ["The learned potential PET-OMat, first guess at the structure, which DFT may not use (18 atoms): 10 s on 4 vCPUs (Intel Xeon).", "The learned potential PET-OMat, screening and relaxations of candidate slabs, 5 runs (at most 128 atoms): from 96 s (1 face) to 19 min (13 faces) on 16 vCPUs (AMD EPYC), summing to 33 min.", "r²SCAN single point, 13 runs: from 22 s (54 atoms, 12 k-points, cell with vacuum) to 23 min (180 atoms, 24 k-points, cell with vacuum) on 16 vCPUs, summing to 51 min.", "r²SCAN single point, 5 runs: from 30 s (18 atoms, 48 k-points) to 50 s (36 atoms, 6 k-points, cell with vacuum) on 4 vCPUs (Intel Xeon), summing to 3.2 min.", "r²SCAN relaxation in a fixed cell, 3 runs (cell with vacuum): from 37 s (54 atoms, 6 k-points, 6 steps) to 71 s (72 atoms, 3 k-points, 10 steps) on 16 vCPUs (Intel Xeon), summing to 2.5 min.", "r²SCAN single point with band energies (54 atoms, 12 k-points, bands at 22 k-points, cell with vacuum): 1.7 min on 16 vCPUs (Intel Xeon).", "r²SCAN single point with band energies, 2 runs (18 atoms, bands at 1 k-point): 27 s (36 k-points) and 27 s (30 k-points) on 4 vCPUs (Intel Xeon).", "HSE06 single point with band energies (18 atoms, 36 k-points, bands at 3 k-points): 70 s on 16 vCPUs (Intel Xeon).", "HSE06 single point (36 atoms, 6 k-points, cell with vacuum): 2.2 min on 16 vCPUs (Intel Xeon).", "Together these used 25 vCPU-hours.", "These runs were for 6 cuts of its faces together."]}}